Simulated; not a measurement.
{"material": "amorphous Ga₀.₉Dy₀.₁O₁.₅ on SiGe₃", "family": "amorphous insulators on silicon, germanium and other cubic channels", "design": {"channel": "SiGe3", "host": "Ga", "guest": "Dy", "share": 0.1, "nitrogen": 0}, "what": "one cell of amorphous Ga₀.₉Dy₀.₁O₁.₅", "formula": "Dy5Ga43O72", "method": "Quenched from the melt with the learned potential PET-MAD, which also gave the vibrations, and relaxed with its cell in r²SCAN (our DFT code). The gap with vibrations is from one snapshot, so its difference from the gap at rest is noisy. A gap is at Γ. It passes over one filled level for every 20 anions, and up to as many empty ones that are spread over fewer than ten atoms. The optical permittivity is from r²SCAN in VASP.", "check_against_measurements": {"summary": "This method failed its check, against internal photoemission from one group on 12 channels and photoemission from seven groups on silicon. Between channels, a change in the insulator's conduction edge over the channel's valence edge was 0.68 eV off (root mean square), where 0.5 was allowed and predicting no change gives 0.70. A change of insulator was 0.69 eV off for electrons, against 0.64, and 0.87 for holes, against 0.92. Without silica, both were about twice as far off as predicting no change. Against internal photoemission, the conduction edges of insulators other than silica lay 0.5 eV too low on silicon, on average, and 0.5 eV too high on germanium. Barriers for holes were 0.7 eV too high on average, and Al₂O₃'s and HfO₂'s on silicon 0.9 to 2.3 eV too high. Nine of the alloy channels weren't compared, SiGe among them. The channel's gap, which the barrier for electrons subtracts, is unchecked, as are the density, the permittivity and the bonds.", "properties": {}}, "known_limit": "Where our DFT code holds a lanthanide's 4f shell in the core, it uses pslibrary's PAW files with an added f projector. That projector was set by agreement with VASP, so a repeat in VASP isn't wholly independent.", "caveats": ["The learned potential treated Dy as Y. DFT has Dy with its 4f shell in the core, so the edges leave out any 4f levels.", "By our own rule, a cell is partly crystallised if its cations' strongest Bragg peak is over half a perfect crystal's. Glassy ones have 0.15 to 0.4 of it, and some lie between.", "The hybrid's gaps of these glasses can miss those of real films by about 2 eV either way. Silica's is 9.9 eV against a measured 8.9 (Afanas'ev and Stesmans, 2000)."], "quench_ps": 14.7, "partly_crystallised": false, "density_g_cm3": 5.441, "optical_permittivity_zz": 3.455, "gap_ev": {"r2scan": 2.863, "hse06": 3.993, "dielectric_dependent_pbe0": 5.119, "dielectric_dependent_pbe0_with_vibrations": 5.035}, "cations": {"Dy": {"anions_around": 6.4, "median_bond_angstrom": 2.295}, "Ga": {"anions_around": 4.372, "median_bond_angstrom": 1.877}}, "largest_force_left_ev_angstrom": 0.037, "structure_from_learned_potential": {"lattice_angstrom": [[11.482, 0.0, 0.0], [0.0, 11.482, 0.0], [0.0, 0.0, 11.482]], "sites_fractional": [["O", 0.7947, 0.8328, 0.6434], ["O", 0.3605, 0.9603, 0.446], ["O", 0.8479, 0.2064, 0.7786], ["O", 0.3708, 0.8172, 0.6767], ["O", 0.9735, 0.0007, 0.0138], ["O", 0.6769, 0.2279, 0.995], ["O", 0.2661, 0.0335, 0.9318], ["Ga", 0.3437, 0.8767, 0.28], ["Ga", 0.3926, 0.061, 0.0398], ["O", 0.174, 0.5368, 0.7418], ["O", 0.6056, 0.3736, 0.1404], ["O", 0.7922, 0.217, 0.2364], ["O", 0.5081, 0.5351, 0.2972], ["O", 0.6935, 0.0402, 0.6971], ["Ga", 0.6659, 0.7385, 0.6381], ["O", 0.261, 0.5587, 0.2905], ["Ga", 0.9219, 0.6139, 0.2108], ["Ga", 0.2722, 0.0713, 0.5187], ["Ga", 0.3306, 0.3612, 0.4745], ["Ga", 0.966, 0.3125, 0.7871], ["O", 0.4903, 0.1448, 0.9131], ["Ga", 0.4291, 0.806, 0.5289], ["Ga", 0.1366, 0.0135, 0.0296], ["Ga", 0.3036, 0.9348, 0.7931], ["Ga", 0.091, 0.7795, 0.1801], ["Ga", 0.2267, 0.6778, 0.3884], ["Ga", 0.8659, 0.6053, 0.7892], ["O", 0.3095, 0.0042, 0.1771], ["O", 0.9748, 0.2724, 0.3982], ["Ga", 0.1135, 0.6777, 0.8155], ["Ga", 0.4608, 0.7446, 0.7937], ["Ga", 0.835, 0.5771, 0.5159], ["O", 0.608, 0.8093, 0.7718], ["O", 0.2942, 0.2849, 0.8047], ["Ga", 0.0637, 0.9438, 0.6918], ["Ga", 0.5473, 0.0184, 0.6429], ["Dy", 0.7985, 0.3459, 0.3912], ["O", 0.8051, 0.8006, 0.9346], ["O", 0.5127, 0.91, 0.2801], ["O", 0.5388, 0.9847, 0.0489], ["Ga", 0.6037, 0.8771, 0.1498], ["O", 0.0784, 0.6171, 0.1597], ["Ga", 0.802, 0.061, 0.2589], ["O", 0.181, 0.0615, 0.6634], ["O", 0.9314, 0.4942, 0.3164], ["Dy", 0.5972, 0.4677, 0.7792], ["O", 0.7659, 0.0159, 0.9125], ["O", 0.0406, 0.8867, 0.5451], ["O", 0.9048, 0.3522, 0.0656], ["Ga", 0.5159, 0.3705, 0.2741], ["Ga", 0.0613, 0.401, 0.3632], ["O", 0.6107, 0.3029, 0.3784], ["Ga", 0.7973, 0.1522, 0.6386], ["Dy", 0.2592, 0.1875, 0.2409], ["O", 0.7132, 0.011, 0.3835], ["O", 0.368, 0.7532, 0.1538], ["O", 0.7117, 0.5179, 0.4337], ["O", 0.9038, 0.4479, 0.8337], ["Ga", 0.9131, 0.0914, 0.8839], ["O", 0.9418, 0.0149, 0.3222], ["O", 0.18, 0.4173, 0.4775], ["Ga", 0.0101, 0.1211, 0.4227], ["Ga", 0.5547, 0.5494, 0.4522], ["O", 0.8339, 0.5699, 0.0861], ["O", 0.548, 0.2862, 0.6979], ["O", 0.5276, 0.12, 0.5129], ["O", 0.3901, 0.8411, 0.9036], ["Ga", 0.8691, 0.8842, 0.056], ["Dy", 0.8532, 0.9119, 0.476], ["O", 0.4539, 0.5879, 0.7979], ["O", 0.8912, 0.7152, 0.4537], ["O", 0.0749, 0.3187, 0.6719], ["O", 0.929, 0.7843, 0.1799], ["O", 0.5439, 0.6736, 0.5532], ["Ga", 0.757, 0.3041, 0.1085], ["O", 0.982, 0.6406, 0.9117], ["O", 0.1801, 0.8128, 0.307], ["Ga", 0.4339, 0.2112, 0.7789], ["O", 0.9327, 0.974, 0.774], ["Ga", 0.7298, 0.6714, 0.0062], ["O", 0.1448, 0.6407, 0.5165], ["O", 0.3382, 0.503, 0.0865], ["Ga", 0.7725, 0.9026, 0.7905], ["O", 0.4065, 0.2113, 0.1098], ["O", 0.136, 0.356, 0.2245], ["O", 0.753, 0.9548, 0.1476], ["Ga", 0.5552, 0.9985, 0.4067], ["O", 0.1693, 0.1161, 0.4031], ["Ga", 0.053, 0.2812, 0.0521], ["O", 0.9137, 0.0835, 0.5504], ["O", 0.029, 0.2109, 0.9025], ["Ga", 0.3952, 0.6016, 0.2047], ["O", 0.7394, 0.2774, 0.5608], ["Ga", 0.5193, 0.29, 0.0229], ["O", 0.1127, 0.4289, 0.0051], ["O", 0.7533, 0.5958, 0.6595], ["O", 0.6256, 0.728, 0.1089], ["O", 0.1262, 0.153, 0.1108], ["O", 0.4102, 0.0498, 0.7204], ["O", 0.9522, 0.4765, 0.5495], ["O", 0.1582, 0.8489, 0.7836], ["Ga", 0.9549, 0.498, 0.9861], ["Ga", 0.1998, 0.2253, 0.6929], ["Ga", 0.575, 0.2759, 0.536], ["Ga", 0.1869, 0.4927, 0.1498], ["O", 0.471, 0.4276, 0.5272], ["Dy", 0.3064, 0.4795, 0.8859], ["O", 0.719, 0.5819, 0.8764], ["O", 0.5674, 0.8942, 0.538], ["Ga", 0.102, 0.4844, 0.6092], ["O", 0.9861, 0.6831, 0.7011], ["O", 0.3099, 0.2264, 0.5678], ["O", 0.4844, 0.3891, 0.9066], ["Ga", 0.2927, 0.773, 0.0113], ["Ga", 0.0207, 0.7298, 0.5528], ["O", 0.157, 0.8539, 0.0565], ["O", 0.3725, 0.3168, 0.3266], ["Ga", 0.6324, 0.0789, 0.9576], ["O", 0.2321, 0.6545, 0.9276], ["O", 0.3761, 0.7392, 0.3953]]}, "structure_after_r2scan": {"lattice_angstrom": [[11.304, -0.225, 0.155], [-0.225, 11.488, 0.143], [0.155, 0.143, 11.671]], "sites_fractional": [["O", 0.7938, 0.8366, 0.6455], ["O", 0.3603, 0.0006, 0.4088], ["O", 0.8521, 0.1997, 0.7722], ["O", 0.3735, 0.8074, 0.6848], ["O", 0.9777, 0.9985, 0.0151], ["O", 0.6816, 0.23, 0.9955], ["O", 0.2673, 0.033, 0.9317], ["Ga", 0.3397, 0.8873, 0.278], ["Ga", 0.3939, 0.0605, 0.0371], ["O", 0.1754, 0.5401, 0.7415], ["O", 0.611, 0.3747, 0.1391], ["O", 0.7865, 0.2127, 0.2368], ["O", 0.5164, 0.5423, 0.2948], ["O", 0.6853, 0.0376, 0.7053], ["Ga", 0.6736, 0.7269, 0.6497], ["O", 0.2689, 0.566, 0.2877], ["Ga", 0.9202, 0.6057, 0.2092], ["Ga", 0.2671, 0.0827, 0.5066], ["Ga", 0.329, 0.3677, 0.4634], ["Ga", 0.9653, 0.3145, 0.7853], ["O", 0.4932, 0.1479, 0.9118], ["Ga", 0.4363, 0.7809, 0.5439], ["Ga", 0.1426, 0.0107, 0.0399], ["Ga", 0.3045, 0.9334, 0.8007], ["Ga", 0.0923, 0.7742, 0.1823], ["Ga", 0.2285, 0.6765, 0.388], ["Ga", 0.8693, 0.6005, 0.7955], ["O", 0.2932, 0.0029, 0.1657], ["O", 0.97, 0.2741, 0.4046], ["Ga", 0.1187, 0.6799, 0.8128], ["Ga", 0.4581, 0.7413, 0.8035], ["Ga", 0.8371, 0.5698, 0.5221], ["O", 0.6136, 0.7975, 0.7786], ["O", 0.2938, 0.2837, 0.7995], ["Ga", 0.0632, 0.9445, 0.6875], ["Ga", 0.5418, 0.0162, 0.6417], ["Dy", 0.7954, 0.3426, 0.3865], ["O", 0.8051, 0.7979, 0.9429], ["O", 0.509, 0.9126, 0.2739], ["O", 0.5389, 0.9848, 0.0466], ["Ga", 0.5963, 0.8724, 0.1455], ["O", 0.081, 0.6125, 0.1571], ["Ga", 0.7945, 0.0554, 0.2593], ["O", 0.1758, 0.0683, 0.6508], ["O", 0.9343, 0.4934, 0.3217], ["Dy", 0.5978, 0.4685, 0.7812], ["O", 0.7666, 0.0132, 0.914], ["O", 0.0403, 0.89, 0.5438], ["O", 0.9122, 0.3531, 0.0722], ["Ga", 0.5192, 0.3771, 0.2716], ["Ga", 0.0643, 0.4004, 0.3622], ["O", 0.6034, 0.3052, 0.3789], ["Ga", 0.794, 0.1495, 0.6376], ["Dy", 0.2584, 0.1871, 0.2387], ["O", 0.7034, 0.0068, 0.3851], ["O", 0.3689, 0.7609, 0.153], ["O", 0.7162, 0.5132, 0.4369], ["O", 0.9044, 0.4443, 0.8405], ["Ga", 0.9184, 0.087, 0.8831], ["O", 0.9365, 0.0165, 0.3217], ["O", 0.18, 0.4255, 0.4736], ["Ga", 0.0009, 0.1224, 0.4223], ["Ga", 0.5605, 0.5487, 0.4484], ["O", 0.8302, 0.5635, 0.089], ["O", 0.5463, 0.2932, 0.6972], ["O", 0.5278, 0.1213, 0.5189], ["O", 0.3943, 0.8441, 0.906], ["Ga", 0.8705, 0.8793, 0.0608], ["Dy", 0.8462, 0.9073, 0.4729], ["O", 0.4556, 0.585, 0.7956], ["O", 0.8894, 0.7139, 0.4628], ["O", 0.0796, 0.3233, 0.6724], ["O", 0.9277, 0.7758, 0.1833], ["O", 0.5574, 0.6698, 0.5514], ["Ga", 0.7594, 0.3019, 0.11], ["O", 0.9862, 0.6386, 0.9132], ["O", 0.1797, 0.81, 0.3064], ["Ga", 0.4326, 0.2088, 0.7808], ["O", 0.9344, 0.9714, 0.7765], ["Ga", 0.7269, 0.6653, 0.0111], ["O", 0.1443, 0.6443, 0.5187], ["O", 0.346, 0.5151, 0.0835], ["Ga", 0.7687, 0.9023, 0.7925], ["O", 0.4117, 0.2064, 0.1109], ["O", 0.1401, 0.3566, 0.2267], ["O", 0.7522, 0.9452, 0.1516], ["Ga", 0.5392, 0.0017, 0.4055], ["O", 0.1605, 0.124, 0.3986], ["Ga", 0.0569, 0.2803, 0.0467], ["O", 0.9049, 0.0758, 0.5493], ["O", 0.025, 0.2159, 0.9025], ["Ga", 0.4088, 0.6108, 0.1979], ["O", 0.7386, 0.2718, 0.5554], ["Ga", 0.5242, 0.2915, 0.0234], ["O", 0.1226, 0.4301, 0.0048], ["O", 0.7538, 0.587, 0.6669], ["O", 0.6114, 0.7208, 0.1057], ["O", 0.1299, 0.157, 0.1065], ["O", 0.4064, 0.0493, 0.725], ["O", 0.9518, 0.4752, 0.5616], ["O", 0.1586, 0.8522, 0.7794], ["Ga", 0.96, 0.4961, 0.9883], ["Ga", 0.2019, 0.2284, 0.6858], ["Ga", 0.5712, 0.2772, 0.5375], ["Ga", 0.1942, 0.4948, 0.1519], ["O", 0.4676, 0.4309, 0.5221], ["Dy", 0.3038, 0.478, 0.8862], ["O", 0.7198, 0.5785, 0.8826], ["O", 0.5513, 0.8986, 0.5363], ["Ga", 0.1061, 0.4887, 0.6087], ["O", 0.9869, 0.6868, 0.7051], ["O", 0.3096, 0.2335, 0.558], ["O", 0.4825, 0.3897, 0.9115], ["Ga", 0.2924, 0.7702, 0.0142], ["Ga", 0.0206, 0.733, 0.5559], ["O", 0.1538, 0.8466, 0.053], ["O", 0.3692, 0.3245, 0.3176], ["Ga", 0.6348, 0.0826, 0.9516], ["O", 0.24, 0.6571, 0.9202], ["O", 0.3726, 0.7517, 0.4081]]}, "run_times": ["r²SCAN and HSE06 on the channel's crystal in our DFT code (8 atoms): 227 s on 16 vCPUs (AMD EPYC).", "melt, quench and vibrations of the glass with PET-MAD, 6 runs (120 atoms): 1,575 to 2,671 s each on 4 vCPUs (AMD EPYC, Intel Xeon).", "r²SCAN relaxation of the glass in our DFT code, 6 runs (120 atoms): 193 to 624 s each on 16 vCPUs (AMD EPYC, Intel Xeon).", "levels of the glass in our DFT code, once with HSE06 and twice with dielectric-dependent PBE0, 6 runs (120 atoms): 369 to 720 s each on 16 vCPUs (AMD EPYC).", "melt and quench of the insulator on the channel with PET-MAD, 10 runs (249 atoms): 960 to 1,653 s each on 16 vCPUs (AMD EPYC, Intel Xeon).", "r²SCAN relaxation of the stack in our DFT code, 10 runs (249 atoms): 240 to 558 s each on 16 vCPUs (AMD EPYC, Intel Xeon)."]}